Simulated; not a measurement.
{"formula": "ZrPd2Zn2", "space_group": "C2/m", "property": "relaxed structure and formation energy", "method": {"name": "r²SCAN", "program": "dft", "known_error": "On alloys and other crystals with few anions or none in our tests, it missed measured formation enthalpies by 0.05 eV per atom and volumes by 1.5% on average. Its competing phases and elements may have used any of our builds. Put on one zero, their energies agreed within 0.13 meV per atom in nine of ten, but about one magnetic run in fifty ended in another state."}, "notes": ["A learned potential took the relaxation's first steps, and DFT finished it. No distortion of lower symmetry was looked for, except any that an order of spins or orbitals brings, so the crystal may be unstable against one.", "The hull is built from a list of measured and predicted phases of these elements, in the same method. Most of those were relaxed by a learned potential and then loosely by DFT, which in a few left the potential's cell as it was.", "In our tests the cohesive energies of 22 transition metals missed by 0.4 eV per atom on average, and a compound carries its elements' errors in proportion.", "The states at the Fermi level are averaged over about 0.1 eV.", "The formation energy is relative to ω-Zr (lower in r²SCAN than its usual form), fcc Pd (ferromagnetic in r²SCAN, unlike the real metal; the moments lower that metal by about 10 meV per Pd atom) and hcp Zn.", "Our list of phases has no other structure of this formula, so none was compared."], "values": {"formation_energy_eV_per_atom": -0.552, "energy_above_hull_meV_per_atom": 55, "cohesive_energy_eV_per_atom": 3.92, "band_gap_eV": 0.0, "states_at_fermi_level_per_eV_per_atom": 0.42, "unenhanced_sommerfeld_coefficient_mJ_per_K2_per_mol_of_atoms": 1.0, "density_g_per_cm3": 9.21, "volume_Å3_per_atom": 15.67, "magnetic_order": "none", "dimensions_of_bonding": 3, "is_polar": false, "nearest_neighbours_Å": {"Zn–Zn": 2.49, "Pd–Zn": 2.72, "Zr–Pd": 2.79}, "neighbours": {"Zr": "6 Pd (4 at 2.79 and 2 at 2.84 Å) and 6 Zn (4 at 2.84 and 2 at 2.90 Å) [cuboctahedron]", "Pd": "6 Zn at 2.72 to 2.79 Å, 3 Zr (2 at 2.79 and 1 at 2.84 Å) and 3 Pd (1 at 2.81 and 2 at 2.94 Å) [cuboctahedron]", "Zn": "3 Zn (1 at 2.49 and 2 at 3.06 Å), 6 Pd at 2.72 to 2.79 Å and 3 Zr (2 at 2.84 and 1 at 2.90 Å) [cuboctahedron]"}, "lowest_mixture_of_other_formulas": [{"formula": "ZrPd2Zn", "space_group": "Pmmn", "share_of_atoms": 0.533, "formation_energy_eV_per_atom": -0.7, "structure_is_from": "OQMD"}, {"formula": "PdZn", "space_group": "P4/mmm", "share_of_atoms": 0.267, "formation_energy_eV_per_atom": -0.596, "structure_is_from": "the Materials Project"}, {"formula": "ZrZn2", "space_group": "Fd-3m", "share_of_atoms": 0.2, "formation_energy_eV_per_atom": -0.374, "structure_is_from": "the Materials Project"}], "energy_above_that_mixture_meV_per_atom": 55}, "structure": {"cell": {"a": 8.686, "b": 4.099, "c": 6.095, "beta": 133.77}, "sites": [["Zr", "2a", 0, 0, 0], ["Pd", "4i", 0.2082, 0, 0.7908], ["Zn", "4i", 0.4221, 0, 0.6109]], "relaxed_in": "r²SCAN", "before_relaxation": {"source": "a calculated one from the Alexandria database", "space_group": "C2/m", "cell": {"a": 8.783, "b": 4.094, "c": 6.223, "beta": 133.8}, "sites": [["Zr", "2a", 0, 0, 0], ["Pd", "4i", 0.2067, 0, 0.7926], ["Zn", "4i", 0.4188, 0, 0.6085]]}}, "notes_on_the_results": {"notes": ["No lower state came from starting with parallel or opposed spins."]}, "run_times": {"relaxation_and_ground_state": ["The learned potential PET-MAD, first guess at the structure, which DFT may not use (5 atoms): 12 s on 4 vCPUs (AMD EPYC).", "r²SCAN single point, 6 runs (5 atoms): from 8 s (384 k-points, light settings) to 21 s (1,152 k-points) on 4 vCPUs (AMD EPYC), summing to 77 s.", "r²SCAN single point, 4 runs (10 atoms, 192 k-points, spin-polarised, light settings): 7 to 12 s each on 16 vCPUs (AMD EPYC), summing to 35 s.", "r²SCAN relaxation (5 atoms, 500 k-points, 6 steps): 7 s on 16 vCPUs (AMD EPYC).", "r²SCAN single point with band energies (5 atoms, 600 k-points, bands at 774 k-points): 10 s on 16 vCPUs (AMD EPYC).", "Together these used 20 vCPU-minutes."]}}